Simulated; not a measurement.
{"formula": "Mn3Rh4Si", "space_group": "I4/mmm", "property": "magnetocrystalline anisotropy and orbital moments", "method": {"name": "r²SCAN with spin–orbit coupling, in the projected form, by second variation, summed by tetrahedra", "program": "dft", "known_error": "On 20 ferromagnetic metals in our tests, given their measured structures and orders, it had the measured easy direction for 16 and the anisotropy constant within a factor of two for 10, but another order can reverse its sign. r²SCAN has no unique form for spins that can tilt. On 60 random magnets with small cells, in the DFT code but with smearing, older PAW data and coarser k-meshes, the spin–orbit part in its multicollinear form, which we trust less, differed from the projected form's by a median of 21%, and had the other sign for 6. In the projected form, second variation came within 10% of self-consistent runs for 56 of the 58 of those that had both."}, "notes": ["The anisotropy field is 2K/M, the magnetic hardness is √(K/μ₀M²), and the bound on the energy product is for a coercivity as large as that field.", "The anisotropy is for 0 K, and includes the dipolar energy. We haven't tested the orbital moments against measurements.", "An element's sites are numbered as they come in the structure.", "The remaining notes are on the crystal's structure and ground state.", "r²SCAN can give a metal moments that are too large, or that the real one lacks, and can choose the wrong order.", "r²SCAN's large moments on Mn made several metals' volumes over 5% too large in our tests."], "values": {"anisotropy_constant_MJ_per_m3": 0.55, "anisotropy_energy_meV_per_magnetic_atom": 0.12, "easy_axis": "c", "direction_is_clear_of_the_k_point_error": true, "anisotropy_field_T": 0.96, "magnetic_hardness_parameter": 0.58, "bound_on_the_energy_product_kJ_per_m3": 409, "spin_magnetisation_T": 1.43, "orbital_moments_μB": {"spins along c": {"Mn1": 0.026, "Mn2": 0.019, "Rh": 0.002}, "spins along a": {"Mn1": 0.023, "Mn2": 0.019, "Rh": 0.005}}}, "structure": {"cell": {"a": 4.231, "c": 12.078}, "sites": [["Mn", "2a", 0, 0, 0], ["Mn", "4e", 0, 0, 0.2496], ["Rh", "8g", 0, 0.5, 0.1197], ["Si", "2b", 0, 0, 0.5]], "relaxed_in": "r²SCAN", "starting_structure": "a calculated one from the Alexandria database"}, "ground_state": {"method": "r²SCAN", "program": "dft", "energy_above_hull_meV_per_atom": 0, "magnetic_order": "ferromagnetic"}, "notes_on_the_results": {"notes": ["Spin–orbit coupling is added to the collinear state by second variation. In r²SCAN the spin moments within atomic spheres are Mn1 3.67, Mn2 3.89, Rh 0.48, Si −0.05 μB. The magnetic atoms are taken to be those of Mn1 and Mn2.", "The easy axis is c. Spins at right angles to it, along a, cost 0.123 meV per magnetic atom more, so K = 0.55 MJ/m³, to within about 0.07 from the k-points and how they are summed.", "In meV per magnetic atom, the energy along a less that along c is made of +0.115 from spin–orbit coupling in second variation with smearing, +0.020 from removing the smearing and −0.011 from the dipolar fields between the atoms (without a sample's shape). Half the change in each element's spin–orbit energy is Mn −0.008, Rh +0.123, Si +0.002. That splits what two elements cause together equally between them, and would add up to the first part if second order were exact.", "Orbital moments are means over a site's atoms, projected on orthogonalised (Löwdin) atomic orbitals, in second variation, and positive where parallel to the atom's spin.", "The dipolar part is summed over the spin density of the run without spin–orbit coupling. It leaves out each atom's field on itself, taking an atom to be all the points that lie nearest to it. With touching spheres as the atoms, it would be −0.012 meV per magnetic atom, in place of −0.011.", "In its projected form, r²SCAN sees the spin density only along the direction that is being tested, so a tilt of the spins away from that direction has no exchange field.", "The finest k-mesh has 13,122 points. The directions' energies are summed on it by tetrahedra, which have no smearing but converge more slowly with the k-mesh. The density, the spin and orbital moments and the elements' shares have a Gaussian smearing of 0.1 eV. The PAW data and the cutoff, of 528 eV, are the defaults of the DFT code."]}, "run_times": {"this_property": ["r²SCAN single point (8 atoms, 486 k-points, spin-polarised): 16 s on 4 vCPUs (Intel Xeon).", "NumPy and SciPy, dipolar sum over the spin density: 3 s on 4 vCPUs (Intel Xeon).", "r²SCAN single point with force-theorem magnetic anisotropy, continued from the converged state, 2 runs (8 atoms, 486 k-points, spin-polarised): 2.7 min (3,888-point k-mesh for the non-self-consistent bands) and 4.9 min (13,122-point k-mesh for the non-self-consistent bands) on 4 vCPUs (Intel Xeon).", "Together these used 32 vCPU-minutes."]}}